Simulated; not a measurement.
{"formula": "CdInAsS", "space_group": "R3m", "property": "Seebeck coefficient against doping and temperature", "of": {"carriers": "holes"}, "method": {"name": "Boltzmann equation at a constant relaxation time, on HSE06's bands with spin–orbit coupling, as our own script fitted them to its levels and r²SCAN's", "program": "The DFT code and BoltzTraP2 26.3.1", "known_error": "In our tests on 16 doped crystals with gaps under 1 eV in r²SCAN, it missed 66 measured coefficients by 20 μV/K in the median, and nine in ten by under 70."}, "notes": ["BoltzTraP2 interpolated the bands from 151 k-points that symmetry leaves distinct, and misses further points near the edges by about 1 meV.", "Each mass is that of one parabolic band with as many holes and the same conductivity or Seebeck coefficient.", "The values without an axis are for grains of all orientations side by side.", "While one sign of carrier conducts, the coefficient depends on how the relaxation time changes with energy, and not on its length. The second set of values has scattering in proportion to the density of states, which in doped crystals missed measurements by more, nearly always falling short, and sometimes had the wrong sign.", "Doping only moves the Fermi level in the static crystal's bands, which is crude at 10²¹ per cm³. Phonon drag and polarons are left out, and whether the crystal can be so doped or so heated isn't calculated."], "caution": "Some of these results are doubtful; see the notes after them.", "values": {"net_doping_per_cm3": [1e+18, 1e+19, 1e+20, 1e+21], "seebeck_coefficient_microvolt_per_K": {"300 K": [360, 182, 81, 35], "600 K": [496, 305, 153, 64], "900 K": [534, 386, 212, 90]}, "seebeck_coefficient_with_scattering_by_density_of_states_microvolt_per_K": {"300 K": [277, 101, 14, 19], "600 K": [391, 201, 58, 36], "900 K": [79, 268, 109, 48]}, "seebeck_coefficient_by_axis_microvolt_per_K": {"a": {"300 K": [359, 182, 82, 35], "600 K": [496, 305, 153, 64], "900 K": [546, 386, 212, 88]}, "c": {"300 K": [383, 203, 79, 29], "600 K": [506, 314, 151, 66], "900 K": [275, 387, 214, 120]}}, "conductivity_over_relaxation_time_1e18_per_ohm_m_s": {"300 K": [0.11, 0.93, 5.7, 37], "600 K": [0.069, 0.66, 5.2, 37], "900 K": [0.056, 0.53, 4.7, 36]}, "conductivity_over_relaxation_time_by_axis_1e18_per_ohm_m_s": {"a": {"300 K": [0.15, 1.4, 8.3, 53], "600 K": [0.1, 0.96, 7.5, 53], "900 K": [0.081, 0.77, 6.8, 53]}, "c": {"300 K": [0.0095, 0.09, 0.65, 3.6], "600 K": [0.0071, 0.069, 0.57, 3.7], "900 K": [0.0075, 0.057, 0.51, 3.9]}}, "undoped_seebeck_coefficient_microvolt_per_K": {"600 K": -414, "900 K": -298}, "undoped_seebeck_coefficient_with_scattering_by_density_of_states_microvolt_per_K": {"600 K": -669, "900 K": -450}, "undoped_seebeck_coefficient_by_axis_microvolt_per_K": {"a": {"600 K": -320, "900 K": -229}, "c": {"600 K": -719, "900 K": -510}}, "undoped_conductivity_over_relaxation_time_1e18_per_ohm_m_s": {"600 K": 0.0011, "900 K": 0.027}, "undoped_conductivity_over_relaxation_time_by_axis_1e18_per_ohm_m_s": {"a": {"600 K": 0.0012, "900 K": 0.031}, "c": {"600 K": 0.00076, "900 K": 0.02}}, "undoped_carriers_of_each_sign_per_cm3": {"600 K": 3100000000000000.0, "900 K": 9e+16}, "fermi_level_below_the_valence_band_top_eV": {"300 K": [-0.04, 0.03, 0.14, 0.41], "600 K": [-0.16, -0.04, 0.11, 0.4], "900 K": [-0.32, -0.14, 0.06, 0.39]}, "conductivity_mass_in_electron_masses": {"300 K": [0.27, 0.3, 0.49, 0.77], "600 K": [0.41, 0.43, 0.54, 0.77], "900 K": [0.52, 0.53, 0.6, 0.78]}, "seebeck_mass_in_electron_masses": {"300 K": [0.35, 0.38, 0.61, 1.2], "600 K": [0.51, 0.53, 0.68, 1.1], "900 K": [0.66, 0.67, 0.77, 1.1]}, "highest_power_factor_over_relaxation_time_1e10_W_per_m_K2_s": {"300 K": 4.4, "600 K": 15, "900 K": 30}, "doping_at_that_power_factor_per_cm3": {"300 K": 1e+21, "600 K": 8e+20, "900 K": 7e+20}, "seebeck_coefficient_at_that_power_factor_microvolt_per_K": {"300 K": 35, "600 K": 72, "900 K": 104}, "with_a_coefficient_of_at_least_100_microvolt_per_K": {"highest_power_factor_over_relaxation_time_1e10_W_per_m_K2_s": {"300 K": 3.5, "600 K": 14}, "doping_at_that_power_factor_per_cm3": {"300 K": 5e+19, "600 K": 3e+20}, "seebeck_coefficient_at_that_power_factor_microvolt_per_K": {"300 K": 100, "600 K": 101}}, "gap_of_these_bands_eV": 0.8}, "structure": {"cell": {"a": 4.232, "c": 20.628}, "sites": [["Cd", "3a", 0, 0, 0], ["In", "3a", 0, 0, 0.4981], ["As", "3a", 0, 0, 0.8733], ["S", "3a", 0, 0, 0.3753]], "relaxed_in": "r²SCAN+rVV10", "starting_structure": "a calculated one, made by putting other elements into a structure from the Materials Project or the Crystallography Open Database and relaxing it with the learned potential PET-OMat"}, "ground_state": {"method": "r²SCAN+rVV10", "program": "dft", "energy_above_hull_meV_per_atom": 20, "magnetic_order": "none"}, "notes_on_the_results": {"notes": ["The bands are r²SCAN's, corrected by a fit to HSE06's own levels at 58 k-points. Near the edges the fit misses a point that is left out of it by about 1 meV, on average.", "The bands have a gap of 0.80 eV, against a gap of 0.47 eV in r²SCAN with spin–orbit coupling.", "Within 0.3 eV of their top, the valence bands have maxima at Γ (one valley) and at Γ (one valley, 0.23 eV lower).", "The undoped crystal's own electrons and holes change the coefficient by 10 μV/K or more up to 10¹⁸ per cm³ at 900 K, and the second set's often at heavier doping and lower temperature too. Those values hang on the gap, and on giving electrons and holes the same relaxation time.", "The undoped values hang on the gap, and the coefficient above all on the assumption that electrons and holes have the same relaxation time. At 600 and 900 K they hold only for a perfect crystal, since a real one's defects can outnumber so few carriers. At 300 K the gap is too wide for the sums to give them.", "The highest power factor is sought among the dopings of 10¹⁷ to 10²¹ per cm³ that give the coefficient the carriers' own sign, and leave the Fermi level within 0.5 eV of the gap. At 300 K it is still rising at one of those limits. At 300 and 600 K its coefficient is under 100 μV/K in size, so the carriers' own conduction of heat would leave a poor thermoelectric.", "The remaining notes are on the crystal's structure and ground state.", "At its size, the gap in r²SCAN+rVV10 is typically 20 to 40% too narrow, by our tests, and can be under half the real one."]}, "run_times": {"this_property": ["r²SCAN single point, 2 runs (4 atoms): 3 s (108 k-points) and 4 s (392 k-points) on 4 vCPUs.", "r²SCAN single point with band energies, 4 runs (4 atoms, 242 k-points): from 5 s (bands at 19 k-points) to 9 s (bands at 150 k-points) on 4 vCPUs (Intel Xeon), summing to 28 s.", "r²SCAN+SOC single point with band energies, 6 runs (4 atoms, 196 k-points): from 22 s (bands at 10 k-points) to 38 s (bands at 23 k-points) on 4 vCPUs, summing to 3.3 min.", "Gaussian-process model of a hybrid's correction to the bands, 3 runs: 1 s each on 4 vCPUs (AMD EPYC), summing to 3 s.", "HSE06+SOC single point with band energies, 2 runs (4 atoms, 64 k-points, light settings): 68 s (bands at 20 k-points) and 87 s (bands at 28 k-points) on 16 vCPUs (AMD EPYC).", "BoltzTraP2, band interpolation and Boltzmann transport (4 atoms, 8 bands, 151 irreducible k-points): 11 s on 4 vCPUs (AMD EPYC).", "BoltzTraP2, band interpolation and search for valleys (4 atoms, 8 bands, 151 irreducible k-points): 13 s on 4 vCPUs (AMD EPYC).", "Together these used 59 vCPU-minutes."]}}